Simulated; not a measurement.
{"formula": "Cr2IrPt", "space_group": "Pmm2", "property": "electric field gradients and quadrupole couplings", "method": {"name": "r²SCAN", "program": "dft", "known_error": "These runs use the DFT code's usual PAW data, as the ground state did."}, "notes": ["The gradients are for atoms at rest. Vzz is the tensor's principal value of largest size. A coupling is the size of eQVzz/h, for the isotope's tabulated quadrupole moment Q (Stone, IAEA, INDC(NDS)-0833, 2021). A site's number counts its element's sites in the structure's order.", "Spin–orbit coupling is left out, which can move the gradients at and beside Ir and Pt. In our tests it moved some heavy elements' by next to nothing, and Bi's in Bi₂Se₃ by over half.", "We haven't compared a gradient at Pt with measurement, so the known error doesn't cover it.", "The gradients are those of the magnetic state, whose order, uneven filling of the orbitals or slight distortion can give a site a gradient or an asymmetry that the structure's symmetry forbids. Where it makes a site's atoms differ, the largest is given. An NQR line leaves out the hyperfine field of that order, which would split it.", "The remaining notes are on the crystal's structure and ground state.", "r²SCAN puts the magnetic metals Cr, Fe and Co too low in energy beside many of their compounds, so one that has been made can seem unstable, most of all where that element is among its competing phases.", "r²SCAN can give a metal moments that are too large, or that the real one lacks, and can choose the wrong order.", "r²SCAN's large moments on Cr made several metals' volumes over 5% too large in our tests."], "caution": "Some of these results are doubtful; see the notes after them.", "structure": {"cell": {"a": 2.73, "b": 4.369, "c": 4.685}, "sites": [["Cr", "1a", 0, 0, 0], ["Cr", "1b", 0, 0.5, 0.3512], ["Ir", "1c", 0.5, 0, 0.4984], ["Pt", "1d", 0.5, 0.5, 0.8513]], "relaxed_in": "r²SCAN", "starting_structure": "a calculated one from the Alexandria database"}, "values": {"sites": {"Cr1": {"Vzz_1e21_V_per_m2": -1.3, "asymmetry": 0.65, "isotope": "53Cr", "quadrupole_coupling_size_MHz": 4.72, "highest_NQR_line_MHz": 2.52}, "Cr2": {"Vzz_1e21_V_per_m2": -0.64, "asymmetry": 0.7, "isotope": "53Cr", "quadrupole_coupling_size_MHz": 2.3, "highest_NQR_line_MHz": 1.24}, "Ir": {"Vzz_1e21_V_per_m2": -9.04, "asymmetry": 0.52, "Vzz_axis": "along a (towards a neighbouring Ir)", "isotope": "191Ir", "quadrupole_coupling_size_MHz": 178, "highest_NQR_line_MHz": 93.1}, "Pt": {"Vzz_1e21_V_per_m2": -2.32, "asymmetry": 0.23}}}, "ground_state": {"method": "r²SCAN", "program": "dft", "energy_above_hull_meV_per_atom": 63, "magnetic_order": "antiferromagnetic"}, "notes_on_the_results": {"notes": ["By Löwdin's projections in the DFT code, Ir's d orbitals hold 8.01 electrons, and dxy + dx²−y² − (dxz + dyz)/2 − dz² is +0.06, with z along the axis of Vzz. These counts move charge from anions to cations, so they compare only between sites with like neighbours, and to about 0.03 electron. A positive imbalance makes Vzz more positive, but uneven p orbitals, which aren't counted, often outweigh it.", "The gradient at Pt is what is left of large parts that cancel.", "The gradient at Ir is less sure than the known error says.", "At Cr1, Cr2 and Pt, a coarser mesh of k-points may change the gradient by up to a quarter, or by 0.04 × 10²¹ V/m² where it is small."]}, "run_times": {"this_property": ["r²SCAN single point with electric field gradients (8 atoms, 3,510 k-points, spin-polarised): 3.0 min on 16 vCPUs (Intel Xeon).", "r²SCAN single point with electric field gradients on a coarser k-mesh as a check (8 atoms, 1,728 k-points, spin-polarised): 82 s on 16 vCPUs (Intel Xeon).", "r²SCAN single point (8 atoms, 891 k-points, spin-polarised): 42 s on 16 vCPUs (Intel Xeon).", "Together these used 82 vCPU-minutes."]}}